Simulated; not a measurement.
{"property": "core-level binding energies and their shifts (XPS)", "surface": "bare Al(111)", "species": "AcOH (acetic acid), adsorbed whole. 2 of its O are each bonded to 1 Al of the surface; 1 of its C is bonded to 1 Al of the surface.", "structure_from": "r²SCAN+rVV10 in our DFT code relaxed it, after a search with a learned potential. It's the lowest structure found in which the adsorbate stays whole, and its reactions, which may lead lower, weren't searched for. In that functional it lies at -0.93 eV from the clean slab and the free adsorbate.", "series": ["Core levels after adsorption of AcOH on the close-packed faces of bare metals, changing the metal"], "slab": "The slab was cut from the bulk crystal, with 4 atomic layers. The lowest 2 are held at the bulk's places. Here its cell has 64 Al, 2 C, 2 O and 4 H in all, on 1.10 nm², which makes 0.91 of the added species per nm².", "definition": "A binding energy is the energy that takes one electron out of that atom's core shell, with the other electrons relaxed and the nuclei held, as in the main line of an X-ray photoelectron spectrum (XPS). It counts from the Fermi level. For a shift from a gas, the clean face's work function is added. A shift is this line less the other, so that a positive one is a higher binding energy. Its initial-state part is the change in the depth of the shell's Kohn–Sham level without a hole, and its final-state part is the rest, which is negative where the hole is better screened. Satellites, multiplets and vibrations are left out.", "method": "Plane-wave PAW DFT in VASP 6.6.1, in r²SCAN, RPBE and PBEsol, all on that one structure, with a cutoff of 450 eV, real-space projectors, Gaussian smearing of 0.15 eV, a Γ-centred 3×3 mesh, and the Coulomb kernel cut off across the vacuum. The PAW files are Al_GW, C, O and H. Each energy is the difference of two self-consistent total energies, with and without the hole (ΔSCF). The hole is spherical and has no spin, and the rest of the core is frozen. The runs have no spin. The electron goes to the Fermi level. Our own classical correction, for a charge and its mirror image with the calculated dipole, takes out the repulsion of the hole's periodic images. Charges are Bader's, from critic2, and count the hole's own. They're only a rough guide to a shift, since a hole makes its atom's basin swell, and the border between two atoms of one element moves easily. So a species' gain of Bader electrons overstates what the hole draws from the slab, most of all where its atom is bonded to the surface. A bond here is a distance within about 0.4 Å of the sum of two covalent radii.", "scale": "The calculation gives only differences, so each functional is made to match one measured line of each element, which no shift depends on: O 1s at 539.9 eV in H2O gas (as given by Ozaki et al., 2016); C 1s at 290.84 eV in CH4 gas (as given by Wang and Chong, 2025); Al 2p3/2 at 72.7 eV from the Fermi level in aluminium (as given by Preobrajenski et al., 2021).", "known_errors": "Our lab check was on faces of metals, clean and with atoms or small molecules. r²SCAN missed 19 measured shifts of the substrate's own top atoms by 0.07 eV on average, or 20% of their mean size (RPBE by 0.06 eV and PBEsol by 0.06 eV), and by 0.1 at most, and had the right sign in 15 of the 15 of 0.2 eV or more. It missed 34 binding energies by 0.20 eV on average, or 0.05% (RPBE by 0.26 eV and PBEsol by 0.27 eV), and by 0.7 at most. In a change of those from one species or surface to another it missed by 0.29 eV, or 23% of the changes' mean size. That met our own marks. It had no case like this one, with such a species on this sort of substrate, so these values' errors may be larger. On the molecules by which we chose the PAW files, r²SCAN's shifts differed on average from those of all-electron PySCF, whose whole core relaxes, by 0.03 eV for O (2%; 8 molecules; 0.05 eV in the final-state part alone), 0.05 eV for C (1%; 10 molecules; 0.03 eV in the final-state part alone) and 0.15 eV for Al (6%; 6 molecules; 0.09 eV in the final-state part alone). In tests on Al, Cu or Ru, a line moved by 0.02 eV on average and 0.07 at most with the holes twice as far apart, at the same coverage (6 holes, in PBEsol); by 0.01 eV on average and 0.02 at most with a finer k-mesh (6 holes, in PBEsol); by 0.04 eV on average and 0.14 at most with a cutoff of 600 eV and exact projectors (6 holes, in r²SCAN). At the top of a tall species the holes' distance moved one by 0.11 eV. No thicker slab of a metal was tested. No shift of a surface species from a free molecule was checked against measurements, and such a one also has the error of the face's vacuum level. The lines are for this coverage, and include the field of the species in the other cells. In three PBEsol tests outside metals, a quarter of the coverage moved a line by 0.14 to 0.37 eV, or 14 to 27% of the species' change to the vacuum level. A line also depends on its structure: bonds 0.02 Å shorter moved one molecule's Hf 4f by 0.22 eV.", "substrate": {"about": "Its own lines are of a hole in a supercell of 64 atoms of the bulk crystal, at the slab's calculated lattice. The scales' crystals have lattices of their own, so even a pure metal's line can differ a little from the one that sets its scale.", "binding_energy_eV": {"Al 2p3/2": {"r²SCAN": 72.65, "RPBE": 72.64, "PBEsol": 72.64}}, "clean_face's_work_function_eV": {"r²SCAN": 4.07, "RPBE": 3.97, "PBEsol": 4.1}, "work_function_with_the_species_in_r²SCAN_eV": 3.8}, "lines": [{"line": "O 1s", "atom": "O1", "which_is": "O in AcOH, bonded to C, and to Al of the surface", "atoms_like_it_with_itself": 1, "bond_lengths_ang": {"C": [1.36], "surface Al": [1.8]}, "height_over_the_clean_face's_outermost_heavy_atom_ang": 1.9, "binding_energy_eV": {"r²SCAN": 531.06, "RPBE": 531.06, "PBEsol": 531.25}, "shifts": [{"from": "free AcOH's O bonded to C", "eV": {"RPBE": -3.07, "PBEsol": -2.91}, "initial-state_part_in_r²SCAN_eV": 0.28, "final-state_part_in_r²SCAN_eV": -3.34}], "in_r²SCAN": {"bader_charge_without_and_with_the_hole_e": [-1.38, -0.83], "species'_gain_of_bader_electrons_with_the_hole": 0.41, "correction_for_the_hole's_images_already_included_eV": -0.02}}, {"line": "C 1s", "atom": "C2", "which_is": "C in AcOH, bonded to 2 O and C, and to Al of the surface", "atoms_like_it_with_itself": 1, "bond_lengths_ang": {"O": [1.36, 1.59], "C": [1.5], "surface Al": [2.1]}, "height_over_the_clean_face's_outermost_heavy_atom_ang": 2.0, "binding_energy_eV": {"r²SCAN": 286.53, "RPBE": 286.45, "PBEsol": 286.64}, "shifts": [{"from": "free AcOH's C bonded to 2 O and C", "eV": {"r²SCAN": -4.66, "RPBE": -4.55, "PBEsol": -4.43}, "initial-state_part_in_r²SCAN_eV": -0.79, "final-state_part_in_r²SCAN_eV": -3.87}], "in_r²SCAN": {"bader_charge_without_and_with_the_hole_e": [0.35, -0.28], "species'_gain_of_bader_electrons_with_the_hole": 0.51, "correction_for_the_hole's_images_already_included_eV": -0.02}}, {"line": "O 1s", "atom": "O3", "which_is": "O in AcOH, bonded to H and C, and to Al of the surface", "atoms_like_it_with_itself": 1, "bond_lengths_ang": {"H": [0.97], "C": [1.59], "surface Al": [1.91]}, "height_over_the_clean_face's_outermost_heavy_atom_ang": 2.0, "binding_energy_eV": {"r²SCAN": 533.1, "RPBE": 533.04, "PBEsol": 533.17}, "shifts": [{"from": "free AcOH's O bonded to H and C", "eV": {"r²SCAN": -2.97, "RPBE": -3.01, "PBEsol": -2.87}, "initial-state_part_in_r²SCAN_eV": 0.41, "final-state_part_in_r²SCAN_eV": -3.38}], "in_r²SCAN": {"bader_charge_without_and_with_the_hole_e": [-1.28, -0.85], "species'_gain_of_bader_electrons_with_the_hole": 0.43, "correction_for_the_hole's_images_already_included_eV": -0.02}}, {"line": "C 1s", "atom": "C4", "which_is": "C in AcOH, bonded to 3 H and C", "atoms_like_it_with_itself": 1, "bond_lengths_ang": {"H": [1.09, 1.09, 1.1], "C": [1.5]}, "height_over_the_clean_face's_outermost_heavy_atom_ang": 3.3, "binding_energy_eV": {"r²SCAN": 285.11, "RPBE": 285.13, "PBEsol": 285.15}, "shifts": [{"from": "free AcOH's C bonded to 3 H and C", "eV": {"r²SCAN": -2.4, "RPBE": -2.4, "PBEsol": -2.32}, "initial-state_part_in_r²SCAN_eV": -0.19, "final-state_part_in_r²SCAN_eV": -2.21}], "in_r²SCAN": {"bader_charge_without_and_with_the_hole_e": [0.03, -1.1], "species'_gain_of_bader_electrons_with_the_hole": 0.37, "correction_for_the_hole's_images_already_included_eV": -0.12}}, {"line": "Al 2p3/2", "atom": "Al5", "which_is": "surface Al bonded to 9 Al, and to C of the species", "atoms_like_it_with_itself": 1, "bond_lengths_ang": {"Al": "2.76 to 3.01", "species C": [2.1]}, "height_over_the_clean_face's_outermost_heavy_atom_ang": 0.2, "binding_energy_eV": {"r²SCAN": 72.57, "RPBE": 72.61, "PBEsol": 72.62}, "shifts": [{"from": "the substrate's own line", "eV": {"r²SCAN": -0.08, "RPBE": -0.03, "PBEsol": -0.02}, "initial-state_part_in_r²SCAN_eV": -0.15, "final-state_part_in_r²SCAN_eV": 0.07}], "in_r²SCAN": {"bader_charge_without_and_with_the_hole_e": [0.67, -0.69], "correction_for_the_hole's_images_already_included_eV": 0.0}}, {"line": "Al 2p3/2", "atom": "Al6", "which_is": "surface Al bonded to 8 Al, and to O of the species", "atoms_like_it_with_itself": 2, "bond_lengths_ang": {"Al": "2.74 to 3.01", "species O": [1.8]}, "height_over_the_clean_face's_outermost_heavy_atom_ang": 0.3, "binding_energy_eV": {"r²SCAN": 72.89, "RPBE": 72.92, "PBEsol": 72.91}, "shifts": [{"from": "the substrate's own line", "eV": {"r²SCAN": 0.24, "RPBE": 0.27, "PBEsol": 0.27}, "initial-state_part_in_r²SCAN_eV": 0.07, "final-state_part_in_r²SCAN_eV": 0.17}], "in_r²SCAN": {"bader_charge_without_and_with_the_hole_e": [0.78, -0.46], "range_of_the_like_atoms'_initial-state_shifts_from_this_one_eV": [0.0, 0.3], "correction_for_the_hole's_images_already_included_eV": 0.0}}], "agreement_of_the_functionals": {"shifts_whose_sign_they_agree_on": 5, "shifts_whose_sign_they_disagree_on": 0, "other_shifts_within_0.1_eV_of_zero_in_one_or_more": 1, "their_mean_span": "0.12 eV, or 5% of the shifts' mean size"}, "clean_face's_top_atoms'_binding_energies_in_r²SCAN_eV": ["Al bonded to 9 Al, 0.0 Å deep: 72.58", "Al bonded to 12 Al, 2.3 Å deep: 72.63"], "structure": {"about": "In Å, with z along the outward normal. The atoms with lines are numbered, and the rest of the species and the slab's nearest atoms follow.", "cell_ang": [[11.281, 0.0, 0.0], [-5.641, 9.77, 0.0], [0.0, 0.0, 22.0]], "atoms": ["O1 0.00 0.00 0.00", "C2 -1.28 0.46 0.09", "O3 -1.13 2.05 0.08", "C4 -1.91 0.14 1.41", "Al5 -2.33 0.03 -1.68", "Al6 0.68 -0.02 -1.67", "H -1.26 0.44 2.24", "H -2.05 -0.94 1.48", "H -2.88 0.63 1.51", "H -0.41 2.24 0.69", "Al -0.86 2.59 -1.73", "Al 3.42 0.03 -1.88", "Al 2.00 -2.43 -1.92", "Al -5.09 0.04 -1.87", "Al -3.66 -2.40 -1.87", "Al 1.98 2.49 -1.93", "Al -0.82 0.84 -3.96", "Al -3.73 2.51 -1.96", "Al -0.85 -2.46 -1.97", "Al -3.64 0.84 -4.20", "Al 1.97 0.83 -4.21", "Al -2.24 -1.56 -4.20", "Al 0.58 -1.57 -4.21"]}, "run_times": ["the ground state of a slab in VASP, in PBEsol and then RPBE and then r²SCAN (72 atoms): 760 s on 16 vCPUs (AMD EPYC).", "a core hole of a slab in VASP, in PBEsol and then RPBE and then r²SCAN, 6 runs (72 atoms): 383 to 1,037 s each on 16 vCPUs (AMD EPYC, Intel Xeon)."]}